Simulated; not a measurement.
{"formula": "Na2CaMgF6", "space_group": "P2_1/c", "property": "electric field gradients and quadrupole couplings", "method": {"name": "r²SCAN", "program": "dft", "known_error": "In our tests on 74 crystals, 83 quadrupole couplings of various elements lay typically 10% from the measured ones, and within 25% four times in five, though small ones can be far off."}, "notes": ["The gradients are for atoms at rest. Vzz is the tensor's principal value of largest size. A coupling is the size of eQVzz/h, for the isotope's tabulated quadrupole moment Q (Stone, IAEA, INDC(NDS)-0833, 2021). A site's number counts its element's sites in the structure's order.", "The remaining notes are on the crystal's structure and ground state.", "The gap of a halide in r²SCAN is typically 25 to 35% too narrow, by our tests."], "caution": "Some of these results are doubtful; see the notes after them.", "values": {"sites": {"Na": {"Vzz_1e21_V_per_m2": -0.82, "asymmetry": 0.58, "Vzz_axis": "at 35° to its shortest bond (to F)", "isotope": "23Na", "quadrupole_coupling_size_MHz": 2.07, "highest_NQR_line_MHz": 1.09}, "Ca": {"Vzz_1e21_V_per_m2": 1.32, "asymmetry": 0.58, "isotope": "43Ca", "quadrupole_coupling_size_MHz": 1.3, "highest_NQR_line_MHz": 0.269}, "Mg": {"Vzz_1e21_V_per_m2": -0.4, "asymmetry": 0.93, "isotope": "25Mg", "quadrupole_coupling_size_MHz": 1.94, "highest_NQR_line_MHz": 0.518}, "F1": {"Vzz_1e21_V_per_m2": 2.26, "asymmetry": 0.36}, "F2": {"Vzz_1e21_V_per_m2": 2.13, "asymmetry": 0.34}, "F3": {"Vzz_1e21_V_per_m2": 2.31, "asymmetry": 0.35}}}, "structure": {"cell": {"a": 5.5, "b": 5.749, "c": 9.651, "beta": 124.35}, "sites": [["Na", "4e", 0.2654, 0.0584, 0.7475], ["Ca", "2a", 0, 0, 0], ["Mg", "2d", 0.5, 0, 0.5], ["F", "4e", 0.1449, 0.0574, 0.2669], ["F", "4e", 0.2668, 0.6806, 0.0594], ["F", "4e", 0.3963, 0.2109, 0.0704]], "relaxed_in": "r²SCAN", "starting_structure": "a calculated one from the Alexandria database"}, "ground_state": {"method": "r²SCAN", "program": "dft", "energy_above_hull_meV_per_atom": 41, "magnetic_order": "none"}, "notes_on_the_results": {"notes": ["Where the asymmetry is near 1, Vzz's sign and axis say little."]}, "run_times": {"this_property": ["r²SCAN single point with electric field gradients (20 atoms, 150 k-points): 10 s on 16 vCPUs (Intel Xeon)."]}}